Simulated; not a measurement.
{"formula": "LiVO2(TeO3)", "space_group": "P2_12_12_1", "property": "dielectric response", "method": {"name": "r²SCAN perturbation theory, at 0 K", "program": "dft", "known_error": "In our tests against measurements, in r²SCAN, electronic permittivities under 5, in transition metals' compounds, were typically 10% off (4 crystals), and static ones under 20 were 4% off (85, mostly measured at room temperature)."}, "notes": ["The indices and the reflectance, at normal incidence, hold well below the gap and above the vibrations, and the polarisability is by Clausius and Mossotti's relation. A single permittivity is a mean over directions, and the single index and the reflectance follow from the mean electronic permittivity. The principal indices are listed lowest first, and the birefringence is their spread.", "Tensors have x along a and y in the plane of a and b, and a Born tensor is that of the atom at its site's listed position, with a row for each direction of the field. An element's sites are numbered in the structure's order.", "The listed frequencies are harmonic, at Γ and transverse, with each degenerate set given once. Stability away from Γ wasn't calculated.", "The static permittivity is for a cell that keeps its shape, so it leaves out any part from a piezoelectric strain.", "The values leave out spin–orbit coupling.", "The remaining notes are on the crystal's structure and ground state.", "In a chromate or an alkali metal's vanadate, the gap in r²SCAN can be too wide, as four were by 15 to 23% in our tests."], "caution": "The crystal's structure or ground state is in some doubt; see the notes after the results.", "values": {"static_permittivity": 16.1, "electronic_permittivity": 4.39, "ionic_permittivity": 11.8, "refractive_index": 2.1, "principal_refractive_indices": [2.017, 2.109, 2.158], "birefringence": 0.141, "reflectance_below_the_gap": 0.125, "electronic_polarisability_Å3_per_formula_unit": 13.0, "static_permittivity_tensor": [[20.7, 0, 0], [0, 11.4, 0], [0, 0, 16.4]], "electronic_permittivity_tensor": [[4.45, 0, 0], [0, 4.07, 0], [0, 0, 4.66]], "born_charges_e": [{"site": "Li", "mean": 1.28, "tensor": [[1.15, -0.15, -0.05], [0.14, 1.28, 0.17], [0.03, 0.05, 1.4]]}, {"site": "V", "mean": 4.2, "tensor": [[4.18, 1.01, 0.61], [0.64, 3.79, -1.15], [-0.63, -0.33, 4.61]]}, {"site": "Te", "mean": 4.52, "tensor": [[4.79, 1.16, 1.28], [1.13, 3.81, -1.45], [0.09, -0.5, 4.95]]}, {"site": "O1", "mean": -1.81, "tensor": [[-1.82, 0.21, -1.27], [0.35, -1.04, 0.42], [-0.79, -0.08, -2.58]]}, {"site": "O2", "mean": -2.05, "tensor": [[-1.55, -0.04, -0.79], [0.3, -1.75, -0.58], [-0.34, -0.84, -2.84]]}, {"site": "O3", "mean": -2.33, "tensor": [[-2.18, -1.11, -0.79], [-1.9, -2.88, -0.18], [-0.55, 0.5, -1.94]]}, {"site": "O4", "mean": -2.34, "tensor": [[-3.27, 1.07, -1.17], [1.14, -1.36, 0.87], [-1.9, 1.12, -2.38]]}, {"site": "O5", "mean": -1.46, "tensor": [[-1.3, 0.67, 0.38], [0.61, -1.85, -0.6], [0.44, -0.67, -1.23]]}], "infrared_active_frequencies_cm-1": [67, 80, 95, 100, 115, 120, 121, 126, 133, 145, 148, 148, 165, 174, 181, 184, 193, 195, 198, 202, 232, 234, 240, 244, 250, 276, 278, 279, 285, 290, 306, 314, 320, 336, 344, 350, 379, 380, 409, 411, 413, 414, 417, 422, 423, 433, 439, 454, 469, 471, 481, 503, 508, 516, 612, 650, 690, 714, 717, 718, 790, 791, 794, 844, 869, 901, 931, 935, 956], "permittivity_that_each_adds": [0.61, 1.85, 0.57, 0.36, 0.79, 0.02, 0.74, 0.08, 0.38, 0.01, 0.49, 0.0, 0.05, 0.02, 0.0, 0.02, 0.01, 0.23, 0.07, 0.26, 0.03, 0.04, 0.07, 0.36, 0.03, 0.08, 0.01, 0.01, 0.55, 0.01, 0.29, 0.07, 0.07, 0.06, 0.11, 0.01, 0.35, 0.04, 0.03, 0.0, 0.35, 0.02, 0.09, 0.07, 0.19, 0.25, 0.27, 0.04, 0.0, 0.28, 0.0, 0.0, 0.01, 0.11, 0.42, 0.21, 0.0, 0.0, 0.0, 0.37, 0.03, 0.06, 0.01, 0.1, 0.01, 0.0, 0.05, 0.0, 0.01], "other_optical_frequencies_cm-1": [69, 93, 94, 109, 151, 174, 185, 195, 222, 240, 275, 313, 350, 386, 389, 407, 453, 466, 485, 606, 691, 775, 855, 942], "highest_polar_longitudinal_frequency_cm-1": 962}, "structure": {"cell": {"a": 5.131, "b": 8.329, "c": 9.579}, "sites": [["Li", "4a", 0.0372, 0.1197, 0.0263], ["V", "4a", 0.0421, 0.4769, 0.1481], ["Te", "4a", 0.0374, 0.1844, 0.6468], ["O", "4a", 0.1591, 0.5079, 0.3094], ["O", "4a", 0.1644, 0.0233, 0.5315], ["O", "4a", 0.1834, 0.6762, 0.0812], ["O", "4a", 0.2157, 0.1004, 0.8079], ["O", "4a", 0.2128, 0.3246, 0.0895]], "relaxed_in": "r²SCAN", "starting_structure": "a calculated one from the Materials Project"}, "ground_state": {"method": "r²SCAN", "program": "dft", "energy_above_hull_meV_per_atom": 0, "magnetic_order": "none"}, "notes_on_the_results": {"notes": ["Of the 11.8 that the ions add to the mean permittivity, 1.85 comes from the vibration at 80 cm⁻¹ (kinetic energy 68% O and 19% Te). The lowest vibration that adds 0.1 or more is at 67 cm⁻¹ (49% Te, 30% O and 20% V), and adds 0.61. The polar vibrations' mean frequency, weighted by what each adds and taken over inverse squares, is 126 cm⁻¹.", "The lowest optical vibration's kinetic energy is 49% Te, 30% O and 20% V, and the highest one's 73% O and 26% V.", "The remaining notes are on the crystal's structure and ground state.", "Learned potentials relaxed some other structures of this formula and put them higher, and DFT didn't calculate them, so one may still be lower."]}, "run_times": {"this_property": ["r²SCAN DFPT Γ-point phonons, permittivity and Born charges with their ground state (32 atoms, 24 k-points, 96-point k-mesh for the field's response in a reduced basis): 28 min on 16 vCPUs (Intel Xeon)."]}}